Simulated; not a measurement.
{"formula": "Ag3TeSe3Br", "space_group": "R3m", "property": "refractive index and optical absorption", "method": {"name": "r²SCAN+rVV10 by independent particles, moved to HSE06's gap, without excitons, local fields, phonons or spin–orbit coupling", "program": "dft", "known_error": "In our tests on 54 crystals with direct gaps over 1.2 eV, it missed the refractive index measured below the gap by 3% on average, while Abbe numbers were about a quarter too high, and absorption near the edge was often only half the measured."}, "notes": ["Local fields, which are strong in a molecule or a molecular ion, would lower the index most along its bonds, and can halve the birefringence. If p, d or f levels of Te form a band edge, spin–orbit coupling mixes them, which can shrink the spread between polarisations.", "The onsets share the error of HSE06's gap. In our tests on 80 compounds of Cu or Ag, HSE06 missed the measured gap by 0.35 eV on average, and was usually too narrow.", "The remaining notes are on the crystal's structure and ground state.", "r²SCAN+rVV10 puts Cu's and Ag's filled d levels too high, so such a compound's gap is typically 0.6 to 1.1 eV too narrow, and can close."], "caution": "Some of these results are doubtful; see the notes after them.", "values": {"refractive_index_at_long_wavelengths": 2.69, "electronic_permittivity": 7.21, "refractive_index_at_589_nm": 3.3, "refractive_index_at_589_nm_by_polarisation": {"across c": 3.47, "along c": 2.95}, "birefringence_at_long_wavelengths": 0.218, "birefringence_at_589_nm": 0.522, "abbe_number": null, "onset_of_direct_absorption_at_1_per_μm_eV": 1.98, "onset_above_band_gap_eV": 0.32, "onset_of_direct_absorption_at_10_per_μm_eV": 2.29, "direct_absorption_at_589_nm_per_μm": 2.6, "efficiency_of_an_ideal_solar_cell_0.5_μm_thick_by_direct_absorption_percent": 18.7}, "structure": {"cell": {"a": 8.096, "c": 11.774}, "sites": [["Ag", "9b", 0.1328, 0.8672, 0], ["Te", "3a", 0, 0, 0.6666], ["Se", "9b", 0.1552, 0.8448, 0.7772], ["Br", "3a", 0, 0, 0.3228]], "relaxed_in": "r²SCAN+rVV10", "starting_structure": "a calculated one, made by putting other elements into a structure from the Materials Project or the Crystallography Open Database and relaxing it with the learned potential PET-OMat"}, "ground_state": {"method": "r²SCAN+rVV10", "program": "dft", "energy_above_hull_meV_per_atom": 28, "magnetic_order": "none"}, "notes_on_the_results": {"notes": ["Every transition is moved up by 0.57 eV, which makes the least direct gap 1.92 eV, as in HSE06. The band gap in HSE06 is 1.66 eV, and without phonons nothing is absorbed between the two.", "The transition across r²SCAN+rVV10's least direct gap, at Γ, is allowed: its Kane energy 2|p|²/m is 2.39 eV, as a mean over polarisations (3.6 across c and 0.00 along c). That is summed over the 2 transitions within about 0.03 eV of the lowest. Another strong transition lies only 0.14 eV higher, and isn't counted.", "Some polarisation reaches 1 per μm at 1.95 eV, and at 2.09 eV all of them do, a spread of 0.13 eV. By axis, it is first reached at 1.95 eV across c and 2.09 eV along c.", "Up to 9 eV, the mean ε₂, smoothed by 0.1 eV, has peaks of 9.5 at 3.3 eV, 6.5 at 4.9 eV and 6.7 at 8.1 eV.", "Light of 589 nm lies above the direct gap, so the index there is the real part of a complex one, which we haven't tested and which can change fast with the wavelength. The mean index rises by 0.2943 from 656 to 486 nm, for an Abbe number of 7.8, which doesn't count, since the crystal absorbs at or near those wavelengths.", "Sunlight (AM1.5G) offers 23.9 mA/cm² above the band gap of 1.66 eV, of which a film 500 nm thick on a mirror, with no reflection at its front, absorbs 15.1 by direct transitions. With only the radiative loss of a perfect absorber with that gap, a film's efficiency would be 18.7%.", "Spin–orbit coupling, which is left out, narrows the least direct gap by 0.14 eV, and may move the onsets by as much."]}, "run_times": {"this_property": ["HSE06 single point with band energies (8 atoms, 80 k-points, bands at 4 k-points): 47 s on 16 vCPUs (AMD EPYC).", "r²SCAN+rVV10 single point with independent-particle optics (8 atoms, 80 k-points, 105 bands, k·p interpolation between the k-points): 78 s on 4 vCPUs (Intel Xeon).", "r²SCAN+rVV10 single point with independent-particle optics (8 atoms, 80 k-points, 1 k-point for the optics, 13 empty bands): 19 s on 4 vCPUs (AMD EPYC).", "Together these used 19 vCPU-minutes."]}}